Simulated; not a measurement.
{"formula": "C13H15O4P", "space_group": "P2_1", "property": "spin–orbit splittings at the band edges", "method": {"name": "r²SCAN with spin–orbit coupling", "program": "dft", "known_error": "In our tests on 11 semiconductors with no atom heavier than tellurium, r²SCAN's split-off energies were typically 5% under the measured ones (in Carrier and Wei, arXiv:cond-mat/0403409), while its gaps are usually too narrow, and its spin splittings have had only one test against measurement (Sakano et al., arXiv:1205.3005)."}, "notes": ["The bands, and so the gap, were made self-consistent with spin–orbit coupling, with no atom moved.", "Coordinates of k are in the reciprocal axes of the conventional cell.", "The remaining notes are on the crystal's structure and ground state.", "In a crystal of molecules, the gap in r²SCAN+rVV10 was typically 35 to 45% narrower than by G₀W₀ in our tests."], "structure": {"cell": {"a": 7.974, "b": 6.075, "c": 12.285, "beta": 95.54}, "sites": [["C", "2a", 0.0295, 0, 0.1841], ["C", "2a", 0.0698, 0.2081, 0.3642], ["C", "2a", 0.0998, 0.0184, 0.3022], ["C", "2a", 0.132, 0.2255, 0.4721], ["C", "2a", 0.1534, 0.5799, 0.8383], ["C", "2a", 0.1942, 0.8493, 0.3519], ["C", "2a", 0.2306, 0.0557, 0.524], ["C", "2a", 0.2618, 0.8637, 0.4622], ["C", "2a", 0.2992, 0.0729, 0.6344], ["C", "2a", 0.3614, 0.6937, 0.514], ["C", "2a", 0.3968, 0.9046, 0.6806], ["C", "2a", 0.4275, 0.7131, 0.6205], ["C", "2a", 0.4585, 0.1024, 0.849], ["H", "2a", -0.0051, 0.3416, 0.3266], ["H", "2a", 0.036, 0.8277, 0.1589], ["H", "2a", 0.0454, 0.4766, 0.0771], ["H", "2a", 0.1059, 0.3714, 0.5185], ["H", "2a", 0.1633, 0.758, 0.8302], ["H", "2a", 0.2049, 0.5352, 0.9208], ["H", "2a", 0.2314, 0.5054, 0.7801], ["H", "2a", 0.2172, 0.7008, 0.306], ["H", "2a", 0.2742, 0.2204, 0.6796], ["H", "2a", 0.3277, 0.1303, 0.8644], ["H", "2a", 0.4138, 0.2041, 0.1613], ["H", "2a", 0.3862, 0.547, 0.468], ["H", "2a", 0.4657, 0.5726, 0.074], ["H", "2a", 0.5071, 0.5849, 0.6592], ["H", "2a", 0.5097, 0.2427, 0.8078], ["P", "2a", 0.1558, 0.1466, 0.0928], ["O", "2a", 0.1018, 0.0892, 0.9763], ["O", "2a", 0.1472, 0.398, 0.1186], ["O", "2a", 0.3458, 0.0847, 0.1235], ["O", "2a", 0.472, 0.9067, 0.7853]], "relaxed_in": "r²SCAN+rVV10", "starting_structure": "a measured one from the Crystallography Open Database"}, "values": {"r²SCAN_gap_without_the_coupling_eV": 3.13, "r²SCAN_gap_with_the_coupling_eV": 3.13, "valence_top_at": "zone-boundary point k = (0.5, 0, −0.5)", "conduction_bottom_at": "zone-boundary point k = (0, 0, 0.5)", "valence_spin_splitting_meV": 0, "valence_spin_splitting_coefficient_α_eV_Å": "under 0.05", "conduction_spin_splitting_meV": 0, "conduction_spin_splitting_coefficient_α_eV_Å": "under 0.05"}, "ground_state": {"method": "r²SCAN+rVV10", "program": "dft", "energy_above_hull_meV_per_atom": 132, "magnetic_order": "none"}, "notes_on_the_results": {"notes": ["Without the coupling, neither edge is a threefold level that lies clear of the other bands, so no split-off energy is given.", "Spins at the valence edge: the band's two branches lie within 1 meV of each other. Near the zone-boundary point k = (0.5, 0, −0.5) they have no splitting that is linear in k, or one with a coefficient under 0.05 eV Å.", "Spins at the conduction edge: the band's two branches lie within 1 meV of each other. Near the zone-boundary point k = (0, 0, 0.5) they have no splitting that is linear in k, or one with a coefficient under 0.05 eV Å.", "The remaining notes are on the crystal's structure and ground state.", "Its volume ends 5% smaller than in the measured structure from which it began. The calculation leaves out thermal and zero-point expansion."]}, "run_times": {"this_property": ["r²SCAN single point, 2 runs (66 atoms): 11 s (18 k-points) and 28 s (72 k-points) on 16 vCPUs.", "r²SCAN single point with band energies, 3 runs (66 atoms, 18 k-points): from 15 s (bands at 11 k-points) to 36 s (bands at 57 k-points) on 16 vCPUs (AMD EPYC), summing to 77 s.", "r²SCAN+SOC single point with band energies (66 atoms, 18 k-points, with a search for the band edges over many further k-points): 2.2 min on 16 vCPUs (AMD EPYC).", "Together these used 66 vCPU-minutes."]}}